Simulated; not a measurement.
{"material": "amorphous Pr₀.₆Al₀.₄O₁.₅ on Si", "family": "amorphous insulators on silicon, germanium and other cubic channels", "design": {"channel": "Si", "host": "Pr", "guest": "Al", "share": 0.4, "nitrogen": 0}, "what": "one periodic stack of amorphous Pr₀.₆Al₀.₄O₁.₅ and Si(001), with two interfaces", "formula": "Al18Pr28O85Si88", "method": "A stack is periodic, with two abrupt interfaces on Si(001), and has no native oxide, interlayer, hydrogen or fixed charge. The insulator has just enough extra anions to take the electrons of the faces' cut bonds. The insulator was melted and quenched between the faces by the learned potential PET-MAD, with every mass set to 25 u, under restraints that keep the channel whole, its back bonds free of anions, the anions apart and the film unpolarised. Then r²SCAN relaxed it for up to about eight steps at one k-point, with the channel's inner planes held, and lined up the two sides by the potentials at their atoms. The insulator's edges are medians over 6 cells of the glass alone, which PET-MAD quenched and r²SCAN relaxed. They are from PBE0 with 1/ε∞ of exact exchange, in one snapshot of PET-MAD's zero-point and 300 K vibrations. The channel's edges are HSE06's at r²SCAN's lattice, with the valence edge raised as spin–orbit coupling raises r²SCAN's. The code is our DFT code, but for the channel's lattice and spin–orbit shift and the glass's ε∞, which are VASP's.", "check_against_measurements": {"summary": "This method failed its check, against internal photoemission from one group on 12 channels and photoemission from seven groups on silicon. Between channels, a change in the insulator's conduction edge over the channel's valence edge was 0.68 eV off (root mean square), where 0.5 was allowed and predicting no change gives 0.70. A change of insulator was 0.69 eV off for electrons, against 0.64, and 0.87 for holes, against 0.92. Without silica, both were about twice as far off as predicting no change. Against internal photoemission, the conduction edges of insulators other than silica lay 0.5 eV too low on silicon, on average, and 0.5 eV too high on germanium. Barriers for holes were 0.7 eV too high on average, and Al₂O₃'s and HfO₂'s on silicon 0.9 to 2.3 eV too high. Nine of the alloy channels weren't compared, SiGe among them. The channel's gap, which the barrier for electrons subtracts, is unchecked, as are the density, the permittivity and the bonds.", "properties": {}}, "known_limit": "Where our DFT code holds a lanthanide's 4f shell in the core, it uses pslibrary's PAW files with an added f projector. That projector was set by agreement with VASP, so a repeat in VASP isn't wholly independent.", "caveats": ["The potential feels no long-range field, and it sets where the ions near the interface end up, and so the interface's dipole. Melting eight pairs again in r²SCAN moved their mean barriers by up to 0.7 eV, and the standard errors leave that out.", "A stack has a gap if r²SCAN gives it over 0.3 eV at its one k-point. The others are averaged in, and the mean is unsound if they are the majority.", "The learned potential treated Pr as La. DFT has Pr with its 4f shell in the core, so the edges leave out any 4f levels.", "By our own rule, a cell is partly crystallised if its cations' strongest Bragg peak is over half a perfect crystal's. Glassy ones have 0.15 to 0.4 of it, and some lie between.", "The hybrid's gaps of these glasses can miss those of real films by about 2 eV either way. Silica's is 9.9 eV against a measured 8.9 (Afanas'ev and Stesmans, 2000)."], "this_stack": {"electron_barrier_ev": 1.82, "hole_barrier_ev": 2.815, "r2scan_gap_at_one_k_point_ev": 1.237}, "mean_of_all_stacks": {"electron_barrier_ev": 1.783, "hole_barrier_ev": 2.85, "percent_with_a_gap": 100.0}, "partly_crystallised": false, "strongest_bragg_peak_of_the_cations": 0.29, "mean_atom_of_the_channel_faces": {"bonds_to_insulator_anions": 2.0, "bonds_to_insulator_cations": 0.0, "bonds_along_the_face": 0.0, "share_with_under_four_bonds": 0.0}, "largest_force_left_ev_angstrom": 0.105, "quench_ps": 13.8, "structure_from_learned_potential": {"lattice_angstrom": [[10.88, 0.0, 0.0], [0.0, 10.88, 0.0], [0.0, 0.0, 32.414]], "sites_fractional": [["Si", 0.9824, 0.9824, 0.4185], ["Si", 0.2766, 0.2659, 0.4186], ["Si", 0.0258, 0.5218, 0.4169], ["Si", 0.2351, 0.7249, 0.4144], ["Si", 0.5175, 0.0273, 0.4137], ["Si", 0.7266, 0.2325, 0.4207], ["Si", 0.4878, 0.4734, 0.4243], ["Si", 0.7645, 0.7855, 0.421], ["Si", 0.1328, 0.377, 0.3777], ["Si", 0.3748, 0.1297, 0.3737], ["Si", 0.1255, 0.8745, 0.3769], ["Si", 0.3833, 0.6154, 0.3789], ["Si", 0.6273, 0.3772, 0.3782], ["Si", 0.8747, 0.1283, 0.3793], ["Si", 0.6274, 0.881, 0.376], ["Si", 0.8712, 0.6302, 0.3805], ["Si", 0.0019, 0.2516, 0.3372], ["Si", 0.2491, 0.0001, 0.3351], ["Si", 0.9976, 0.7499, 0.3359], ["Si", 0.2544, 0.5004, 0.335], ["Si", 0.5032, 0.255, 0.3344], ["Si", 0.7536, 0.0042, 0.3349], ["Si", 0.5015, 0.7492, 0.3368], ["Si", 0.7514, 0.5029, 0.3368], ["Si", 0.125, 0.125, 0.2937], ["Si", 0.375, 0.375, 0.2937], ["Si", 0.125, 0.625, 0.2937], ["Si", 0.375, 0.875, 0.2937], ["Si", 0.625, 0.125, 0.2937], ["Si", 0.875, 0.375, 0.2937], ["Si", 0.625, 0.625, 0.2937], ["Si", 0.875, 0.875, 0.2937], ["Si", 0.0, 0.0, 0.2517], ["Si", 0.25, 0.25, 0.2517], ["Si", 0.0, 0.5, 0.2517], ["Si", 0.25, 0.75, 0.2517], ["Si", 0.5, 0.0, 0.2517], ["Si", 0.75, 0.25, 0.2517], ["Si", 0.5, 0.5, 0.2517], ["Si", 0.75, 0.75, 0.2517], ["Si", 0.125, 0.375, 0.2098], ["Si", 0.375, 0.125, 0.2098], ["Si", 0.125, 0.875, 0.2098], ["Si", 0.375, 0.625, 0.2098], ["Si", 0.625, 0.375, 0.2098], ["Si", 0.875, 0.125, 0.2098], ["Si", 0.625, 0.875, 0.2098], ["Si", 0.875, 0.625, 0.2098], ["Si", 0.0, 0.25, 0.1678], ["Si", 0.25, 0.0, 0.1678], ["Si", 0.0, 0.75, 0.1678], ["Si", 0.25, 0.5, 0.1678], ["Si", 0.5, 0.25, 0.1678], ["Si", 0.75, 0.0, 0.1678], ["Si", 0.5, 0.75, 0.1678], ["Si", 0.75, 0.5, 0.1678], ["Si", 0.125, 0.125, 0.1259], ["Si", 0.375, 0.375, 0.1259], ["Si", 0.125, 0.625, 0.1259], ["Si", 0.375, 0.875, 0.1259], ["Si", 0.625, 0.125, 0.1259], ["Si", 0.875, 0.375, 0.1259], ["Si", 0.625, 0.625, 0.1259], ["Si", 0.875, 0.875, 0.1259], ["Si", 0.002, 0.9969, 0.083], ["Si", 0.252, 0.2491, 0.0825], ["Si", 0.0032, 0.4977, 0.0826], ["Si", 0.2535, 0.7449, 0.0859], ["Si", 0.4997, 0.0007, 0.0854], ["Si", 0.754, 0.2441, 0.0831], ["Si", 0.5026, 0.4973, 0.0824], ["Si", 0.7521, 0.7468, 0.0827], ["Si", 0.1327, 0.3753, 0.039], ["Si", 0.3782, 0.1209, 0.0414], ["Si", 0.129, 0.8643, 0.0441], ["Si", 0.3758, 0.6262, 0.0421], ["Si", 0.6241, 0.364, 0.0407], ["Si", 0.8795, 0.1173, 0.039], ["Si", 0.6211, 0.875, 0.0442], ["Si", 0.8756, 0.6195, 0.0389], ["Si", 0.989, 0.2648, 0.9991], ["Si", 0.2715, 0.9697, 0.0041], ["Si", 0.0314, 0.7234, 0.0002], ["Si", 0.2426, 0.5218, 0.9973], ["Si", 0.5209, 0.2192, 0.9968], ["Si", 0.7277, 0.0081, 0.0004], ["Si", 0.4794, 0.7712, 0.0016], ["Si", 0.772, 0.4612, 0.9997], ["O", 0.4733, 0.8099, 0.5185], ["O", 0.5287, 0.6882, 0.8203], ["O", 0.9809, 0.2695, 0.6349], ["O", 0.1301, 0.6176, 0.9863], ["Al", 0.3856, 0.5229, 0.9081], ["O", 0.9768, 0.4535, 0.4575], ["O", 0.7149, 0.9615, 0.8172], ["O", 0.9414, 0.6356, 0.5178], ["O", 0.761, 0.2811, 0.4659], ["O", 0.8079, 0.2082, 0.873], ["O", 0.6327, 0.1191, 0.9853], ["Pr", 0.4982, 0.2386, 0.6302], ["Pr", 0.3369, 0.1124, 0.7125], ["O", 0.3272, 0.4204, 0.8715], ["Al", 0.9169, 0.8825, 0.6319], ["O", 0.5802, 0.7807, 0.724], ["Al", 0.9603, 0.4253, 0.6197], ["Pr", 0.7771, 0.5041, 0.4856], ["O", 0.0827, 0.2781, 0.8254], ["Al", 0.101, 0.0947, 0.9306], ["O", 0.9252, 0.8824, 0.5318], ["Al", 0.1337, 0.3458, 0.7794], ["O", 0.8413, 0.622, 0.7257], ["O", 0.0876, 0.463, 0.5897], ["Al", 0.8248, 0.021, 0.7819], ["O", 0.474, 0.256, 0.951], ["O", 0.9146, 0.6199, 0.8046], ["O", 0.2473, 0.9708, 0.5087], ["O", 0.4534, 0.9872, 0.4561], ["O", 0.7197, 0.4989, 0.9549], ["O", 0.8043, 0.4536, 0.6114], ["O", 0.3628, 0.6802, 0.889], ["O", 0.036, 0.0312, 0.4628], ["O", 0.2294, 0.9274, 0.6052], ["O", 0.1242, 0.6321, 0.4333], ["O", 0.0968, 0.6476, 0.7422], ["O", 0.2427, 0.7262, 0.8106], ["Pr", 0.5649, 0.1209, 0.8135], ["Pr", 0.1588, 0.3916, 0.6838], ["Pr", 0.4113, 0.8443, 0.7783], ["O", 0.2296, 0.9557, 0.7539], ["Pr", 0.1586, 0.0514, 0.8274], ["O", 0.1118, 0.5973, 0.8715], ["O", 0.9048, 0.465, 0.8725], ["Al", 0.5247, 0.6955, 0.8749], ["O", 0.9857, 0.7812, 0.957], ["O", 0.7636, 0.9321, 0.9593], ["O", 0.0456, 0.2287, 0.9537], ["O", 0.3856, 0.3623, 0.4346], ["Pr", 0.4714, 0.475, 0.812], ["Pr", 0.0931, 0.4272, 0.5236], ["O", 0.6203, 0.5075, 0.6722], ["O", 0.93, 0.7431, 0.6006], ["O", 0.1625, 0.8516, 0.8819], ["O", 0.2698, 0.548, 0.6602], ["Pr", 0.7704, 0.9981, 0.8871], ["Pr", 0.1276, 0.3763, 0.8893], ["Pr", 0.7146, 0.7113, 0.7763], ["Al", 0.9542, 0.6128, 0.8577], ["Al", 0.6394, 0.8213, 0.5107], ["Al", 0.2215, 0.713, 0.8637], ["Pr", 0.6836, 0.3514, 0.7164], ["O", 0.2888, 0.7781, 0.4577], ["O", 0.9794, 0.0074, 0.7961], ["O", 0.5785, 0.1059, 0.8874], ["Al", 0.0215, 0.8401, 0.9077], ["O", 0.1977, 0.2485, 0.7423], ["O", 0.2429, 0.4643, 0.7839], ["O", 0.4968, 0.2699, 0.7029], ["O", 0.8815, 0.8765, 0.433], ["Al", 0.2303, 0.6186, 0.7704], ["O", 0.9296, 0.0347, 0.6123], ["O", 0.2032, 0.1489, 0.8923], ["O", 0.543, 0.5069, 0.4692], ["O", 0.9052, 0.7539, 0.8815], ["O", 0.3001, 0.4859, 0.9525], ["Al", 0.7452, 0.3621, 0.5714], ["Pr", 0.4228, 0.5966, 0.5468], ["Pr", 0.1527, 0.6812, 0.6192], ["O", 0.9897, 0.9998, 0.9084], ["O", 0.7603, 0.1697, 0.7712], ["Pr", 0.8443, 0.0812, 0.5269], ["O", 0.4063, 0.1503, 0.5707], ["Pr", 0.0412, 0.8621, 0.7368], ["O", 0.0865, 0.1777, 0.5331], ["O", 0.7592, 0.2044, 0.5845], ["O", 0.9969, 0.409, 0.7564], ["O", 0.8789, 0.3611, 0.9875], ["Pr", 0.7456, 0.7124, 0.9422], ["O", 0.6177, 0.1303, 0.4285], ["O", 0.7672, 0.8552, 0.6506], ["O", 0.7393, 0.1762, 0.6686], ["O", 0.6957, 0.7497, 0.4636], ["O", 0.0352, 0.8443, 0.6669], ["O", 0.3781, 0.0103, 0.8379], ["Pr", 0.4585, 0.6377, 0.6797], ["O", 0.3819, 0.88, 0.9837], ["Pr", 0.7947, 0.6342, 0.6569], ["O", 0.3204, 0.4144, 0.5294], ["Pr", 0.6476, 0.3231, 0.9065], ["O", 0.6512, 0.4862, 0.772], ["Al", 0.8633, 0.7407, 0.5509], ["O", 0.8612, 0.385, 0.5345], ["O", 0.8229, 0.9097, 0.742], ["Pr", 0.4538, 0.2715, 0.5138], ["Pr", 0.1542, 0.1212, 0.6008], ["O", 0.5428, 0.5355, 0.8906], ["O", 0.4183, 0.7101, 0.6082], ["O", 0.4842, 0.0351, 0.6512], ["O", 0.4976, 0.0279, 0.7504], ["Al", 0.1564, 0.0977, 0.4925], ["Al", 0.9631, 0.5666, 0.7553], ["O", 0.2376, 0.2064, 0.463], ["Pr", 0.0931, 0.783, 0.5026], ["O", 0.3618, 0.6566, 0.743], ["Al", 0.3698, 0.8895, 0.4858], ["O", 0.6017, 0.3246, 0.8364], ["O", 0.591, 0.3878, 0.5559], ["Pr", 0.6579, 0.9781, 0.6972], ["O", 0.9944, 0.526, 0.6608], ["O", 0.6296, 0.8034, 0.891], ["O", 0.6757, 0.974, 0.5203], ["O", 0.5431, 0.7039, 0.9638], ["O", 0.2726, 0.2295, 0.65], ["O", 0.2096, 0.0228, 0.9621], ["Al", 0.8491, 0.17, 0.6294], ["O", 0.2138, 0.6666, 0.5456], ["Pr", 0.8423, 0.3339, 0.8193], ["Pr", 0.4269, 0.925, 0.5911], ["Pr", 0.3966, 0.0424, 0.9096], ["O", 0.7049, 0.7131, 0.5453]]}, "structure_after_r2scan": {"lattice_angstrom": [[10.88, 0.0, 0.0], [0.0, 10.88, 0.0], [0.0, 0.0, 32.414]], "sites_fractional": [["Si", 0.9824, 0.9789, 0.4182], ["Si", 0.2738, 0.2631, 0.4202], ["Si", 0.0215, 0.5198, 0.4192], ["Si", 0.2304, 0.7225, 0.4147], ["Si", 0.5188, 0.0267, 0.4145], ["Si", 0.7262, 0.2315, 0.4231], ["Si", 0.4858, 0.4709, 0.4247], ["Si", 0.7648, 0.7835, 0.4203], ["Si", 0.1296, 0.3757, 0.3796], ["Si", 0.3737, 0.1282, 0.3749], ["Si", 0.1247, 0.8724, 0.3764], ["Si", 0.3814, 0.6146, 0.38], ["Si", 0.627, 0.3748, 0.3793], ["Si", 0.8734, 0.1279, 0.3806], ["Si", 0.6279, 0.8815, 0.376], ["Si", 0.87, 0.6271, 0.3805], ["Si", 0.001, 0.2505, 0.3375], ["Si", 0.2491, 0.9996, 0.3351], ["Si", 0.9962, 0.7481, 0.3356], ["Si", 0.2527, 0.4982, 0.3358], ["Si", 0.5018, 0.2537, 0.3349], ["Si", 0.7539, 0.0046, 0.335], ["Si", 0.5007, 0.7486, 0.337], ["Si", 0.7495, 0.5009, 0.3368], ["Si", 0.125, 0.125, 0.2937], ["Si", 0.375, 0.375, 0.2937], ["Si", 0.125, 0.625, 0.2937], ["Si", 0.375, 0.875, 0.2937], ["Si", 0.625, 0.125, 0.2937], ["Si", 0.875, 0.375, 0.2937], ["Si", 0.625, 0.625, 0.2937], ["Si", 0.875, 0.875, 0.2937], ["Si", 0.0, 0.0, 0.2517], ["Si", 0.25, 0.25, 0.2517], ["Si", 0.0, 0.5, 0.2517], ["Si", 0.25, 0.75, 0.2517], ["Si", 0.5, 0.0, 0.2517], ["Si", 0.75, 0.25, 0.2517], ["Si", 0.5, 0.5, 0.2517], ["Si", 0.75, 0.75, 0.2517], ["Si", 0.125, 0.375, 0.2098], ["Si", 0.375, 0.125, 0.2098], ["Si", 0.125, 0.875, 0.2098], ["Si", 0.375, 0.625, 0.2098], ["Si", 0.625, 0.375, 0.2098], ["Si", 0.875, 0.125, 0.2098], ["Si", 0.625, 0.875, 0.2098], ["Si", 0.875, 0.625, 0.2098], ["Si", 0.0, 0.25, 0.1678], ["Si", 0.25, 0.0, 0.1678], ["Si", 0.0, 0.75, 0.1678], ["Si", 0.25, 0.5, 0.1678], ["Si", 0.5, 0.25, 0.1678], ["Si", 0.75, 0.0, 0.1678], ["Si", 0.5, 0.75, 0.1678], ["Si", 0.75, 0.5, 0.1678], ["Si", 0.125, 0.125, 0.1259], ["Si", 0.375, 0.375, 0.1259], ["Si", 0.125, 0.625, 0.1259], ["Si", 0.375, 0.875, 0.1259], ["Si", 0.625, 0.125, 0.1259], ["Si", 0.875, 0.375, 0.1259], ["Si", 0.625, 0.625, 0.1259], ["Si", 0.875, 0.875, 0.1259], ["Si", 0.9987, 0.0009, 0.0831], ["Si", 0.2494, 0.2519, 0.0826], ["Si", 0.0009, 0.5, 0.0821], ["Si", 0.2495, 0.7492, 0.0862], ["Si", 0.496, 0.003, 0.0856], ["Si", 0.7536, 0.2463, 0.0831], ["Si", 0.5011, 0.4997, 0.083], ["Si", 0.749, 0.7495, 0.0829], ["Si", 0.1322, 0.3796, 0.0384], ["Si", 0.3738, 0.1238, 0.0415], ["Si", 0.1238, 0.8694, 0.0442], ["Si", 0.3732, 0.6301, 0.0436], ["Si", 0.6243, 0.3691, 0.0419], ["Si", 0.878, 0.1217, 0.038], ["Si", 0.6179, 0.8782, 0.0446], ["Si", 0.8696, 0.6228, 0.039], ["Si", 0.9871, 0.2729, 0.9981], ["Si", 0.2643, 0.9752, 0.0036], ["Si", 0.0225, 0.7297, 0.001], ["Si", 0.2384, 0.5327, 0.9981], ["Si", 0.5196, 0.2261, 0.9997], ["Si", 0.7221, 0.0128, 0.0009], ["Si", 0.4729, 0.7758, 0.0026], ["Si", 0.7662, 0.4667, 0.9982], ["O", 0.4646, 0.8055, 0.5187], ["O", 0.515, 0.7149, 0.8179], ["O", 0.9471, 0.2597, 0.6312], ["O", 0.1239, 0.6261, 0.9879], ["Al", 0.3753, 0.5545, 0.9084], ["O", 0.9731, 0.4586, 0.4612], ["O", 0.6998, 0.9739, 0.8179], ["O", 0.9365, 0.6441, 0.5176], ["O", 0.7622, 0.2804, 0.4683], ["O", 0.7599, 0.2246, 0.8717], ["O", 0.6282, 0.1249, 0.9863], ["Pr", 0.4743, 0.244, 0.6267], ["Pr", 0.3093, 0.1362, 0.7105], ["O", 0.3194, 0.4537, 0.8711], ["Al", 0.8815, 0.8895, 0.6308], ["O", 0.5459, 0.8036, 0.7254], ["Al", 0.9218, 0.4196, 0.6254], ["Pr", 0.7702, 0.5135, 0.4847], ["O", 0.0841, 0.2684, 0.8213], ["Al", 0.0926, 0.1028, 0.9292], ["O", 0.9178, 0.8863, 0.5332], ["Al", 0.1048, 0.3592, 0.7772], ["O", 0.8337, 0.6714, 0.7271], ["O", 0.0562, 0.471, 0.6008], ["Al", 0.8038, 0.041, 0.7815], ["O", 0.4687, 0.2814, 0.9574], ["O", 0.8926, 0.654, 0.805], ["O", 0.2456, 0.9682, 0.5101], ["O", 0.4537, 0.9766, 0.4553], ["O", 0.7125, 0.5037, 0.9535], ["O", 0.7653, 0.4484, 0.6179], ["O", 0.3505, 0.7134, 0.8887], ["O", 0.0413, 0.022, 0.4625], ["O", 0.2023, 0.9344, 0.6047], ["O", 0.1177, 0.6335, 0.4343], ["O", 0.0784, 0.6588, 0.7431], ["O", 0.223, 0.7432, 0.8098], ["Pr", 0.5427, 0.1281, 0.815], ["Pr", 0.1439, 0.4163, 0.676], ["Pr", 0.3832, 0.8606, 0.7746], ["O", 0.2022, 0.9715, 0.7499], ["Pr", 0.1388, 0.0564, 0.8248], ["O", 0.0985, 0.616, 0.872], ["O", 0.9054, 0.4734, 0.8666], ["Al", 0.5118, 0.7208, 0.8718], ["O", 0.9734, 0.7873, 0.958], ["O", 0.7523, 0.9348, 0.9596], ["O", 0.043, 0.2389, 0.9526], ["O", 0.3828, 0.3606, 0.4358], ["Pr", 0.4484, 0.5024, 0.8093], ["Pr", 0.0748, 0.4717, 0.5318], ["O", 0.597, 0.5348, 0.6774], ["O", 0.9061, 0.7456, 0.6027], ["O", 0.1436, 0.8686, 0.8822], ["O", 0.2393, 0.5931, 0.6626], ["Pr", 0.7446, 0.0178, 0.8892], ["Pr", 0.1189, 0.3881, 0.8797], ["Pr", 0.6996, 0.7501, 0.7771], ["Al", 0.9416, 0.6279, 0.8565], ["Al", 0.6309, 0.8174, 0.5095], ["Al", 0.2051, 0.7317, 0.8628], ["Pr", 0.6545, 0.3589, 0.7141], ["O", 0.2801, 0.7769, 0.4584], ["O", 0.9572, 0.0122, 0.7938], ["O", 0.5405, 0.1098, 0.8894], ["Al", 0.0014, 0.8534, 0.9088], ["O", 0.1708, 0.2848, 0.7347], ["O", 0.2094, 0.4766, 0.7917], ["O", 0.4655, 0.2898, 0.6992], ["O", 0.8838, 0.8712, 0.4344], ["Al", 0.2085, 0.6261, 0.7722], ["O", 0.8852, 0.0367, 0.607], ["O", 0.1947, 0.1459, 0.8899], ["O", 0.5403, 0.5003, 0.4704], ["O", 0.8861, 0.7626, 0.8835], ["O", 0.3007, 0.5088, 0.9534], ["Al", 0.7104, 0.3766, 0.5732], ["Pr", 0.4063, 0.609, 0.55], ["Pr", 0.1413, 0.7264, 0.6178], ["O", 0.9692, 0.0132, 0.9101], ["O", 0.7364, 0.1881, 0.7718], ["Pr", 0.8291, 0.0849, 0.5286], ["O", 0.3849, 0.1579, 0.567], ["Pr", 0.0081, 0.87, 0.7354], ["O", 0.0691, 0.1657, 0.5338], ["O", 0.7227, 0.2138, 0.5811], ["O", 0.9593, 0.4282, 0.7653], ["O", 0.8776, 0.3706, 0.9882], ["Pr", 0.73, 0.7195, 0.9398], ["O", 0.6162, 0.1302, 0.4307], ["O", 0.7358, 0.8589, 0.6513], ["O", 0.7028, 0.183, 0.6658], ["O", 0.6925, 0.7453, 0.4624], ["O", 0.0065, 0.8711, 0.665], ["O", 0.3588, 0.9977, 0.8333], ["Pr", 0.4357, 0.6609, 0.6817], ["O", 0.3739, 0.883, 0.9842], ["Pr", 0.7757, 0.64, 0.66], ["O", 0.2923, 0.4358, 0.5305], ["Pr", 0.6014, 0.3338, 0.9043], ["O", 0.6508, 0.4882, 0.7743], ["Al", 0.8537, 0.7444, 0.551], ["O", 0.8303, 0.4129, 0.5397], ["O", 0.791, 0.9329, 0.7409], ["Pr", 0.427, 0.2933, 0.5138], ["Pr", 0.116, 0.1275, 0.602], ["O", 0.5324, 0.5635, 0.8885], ["O", 0.3927, 0.7291, 0.6088], ["O", 0.4543, 0.0413, 0.649], ["O", 0.4711, 0.0523, 0.7497], ["Al", 0.1529, 0.0963, 0.4943], ["Al", 0.9387, 0.5866, 0.7567], ["O", 0.2399, 0.2029, 0.4654], ["Pr", 0.0784, 0.797, 0.4984], ["O", 0.3512, 0.642, 0.7481], ["Al", 0.3642, 0.8866, 0.4852], ["O", 0.5538, 0.3335, 0.8333], ["O", 0.5507, 0.4023, 0.5634], ["Pr", 0.6249, 0.9909, 0.696], ["O", 0.9415, 0.4952, 0.673], ["O", 0.6069, 0.8302, 0.8925], ["O", 0.6657, 0.9686, 0.5198], ["O", 0.5314, 0.7063, 0.9643], ["O", 0.2493, 0.2414, 0.6455], ["O", 0.2002, 0.0244, 0.9611], ["Al", 0.8096, 0.1724, 0.6258], ["O", 0.1879, 0.6744, 0.5463], ["Pr", 0.7929, 0.3636, 0.8163], ["Pr", 0.4005, 0.9422, 0.5869], ["Pr", 0.3688, 0.0043, 0.9044], ["O", 0.698, 0.7072, 0.5428]]}, "definitions": "The barrier for holes is the channel's valence edge less the insulator's, and that for electrons is the insulator's conduction edge less the channel's. By our own rule, the glass's valence edge passes over one filled level for every 20 anions, which in oxides usually puts it 0.2 to 0.7 eV under the highest, and with nitrogen can put it further. Its conduction edge passes over up to as many empty levels that are spread over fewer than ten atoms.", "run_times": ["r²SCAN and HSE06 on the channel's crystal in our DFT code (8 atoms): 26 s on 16 vCPUs (Intel Xeon).", "melt, quench and vibrations of the glass with PET-MAD, 6 runs (100 atoms): 1,958 to 5,308 s each on 4 vCPUs (AMD EPYC).", "r²SCAN relaxation of the glass in our DFT code, 6 runs (100 atoms): 185 to 759 s each on 16 vCPUs (AMD EPYC, Intel Xeon).", "levels of the glass in our DFT code, once with HSE06 and twice with dielectric-dependent PBE0, 6 runs (100 atoms): 222 to 476 s each on 16 vCPUs (AMD EPYC, Intel Xeon).", "melt and quench of the insulator on the channel with PET-MAD, 10 runs (219 atoms): 736 to 1,455 s each on 16 vCPUs (AMD EPYC, Intel Xeon).", "r²SCAN relaxation of the stack in our DFT code, 10 runs (219 atoms): 156 to 563 s each on 16 vCPUs (AMD EPYC, Intel Xeon)."]}